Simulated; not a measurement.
{"step": "Rh(cod)(Cp)* → Rh(cyclo[CCHCHCHCH])(cod)* + H*", "covered_by": "NH*, 14 in the cell, or 7.9 a nm²", "abbreviations": {"cod": "1,5-cyclooctadiene, C8H12", "Cp": "cyclopentadienyl, C5H5"}, "face": "Rh(211)", "about": "Part of a network of reactions for the thermal atomic layer deposition of Rh on itself. The slab was cut from the crystal at rev-vdW-DF2's lattice (a = 3.811 Å), and is 8.4 Å thick, with its lowest 50% of atoms held. It has (111) terraces three atoms wide, between (100) steps. In rev-vdW-DF2's tests of this slab with Cl, CO and an adatom, a finer k-mesh than the energies' moved an energy of adsorption by up to 0.02 eV (1.3%), a wider cell (where the site was the same) by 0.006 eV (0.4%), and more held layers by 0.03 eV (1.7%), where the percentages are of those energies' mean size. The clean slab has no moment in rev-vdW-DF2, but r²SCAN+rVV10 has a magnetic state that is 2 meV an atom lower, which isn't used.", "method": "Plane-wave PAW DFT in our DFT code. rev-vdW-DF2 made the structures and vibrations, from starts that learned potentials proposed, and r²SCAN+rVV10, optB88-vdW and RPBE are single points on those structures. optB88-vdW is close kin to rev-vdW-DF2, so their agreement shows little. RPBE has no dispersion, so it binds large fragments too weakly, to the slab and to each other. A star marks what is adsorbed. Energies are electronic, with no zero-point energy unless they say so. PET-MAD ran with D3 dispersion. The slab is Rh120, with its lowest 60 atoms held, in a cell of 1.78 nm² by 30 Å, with a dipole correction. Its k-mesh is 2×2 shifted for structures and 2×2 shifted for energies, which are extrapolated from a Gaussian smearing of 0.2 eV. Each energy had a search for lower electronic states. rev-vdW-DF2's also tested for a magnet, and the other methods have spin only where it found one. In a bond or a structure the slab's atoms are marked (s) and the layer's (l), and z is from the slab's highest atom under the layer alone. Atoms count as bonded within 1.22 times the sum of their covalent radii plus 0.1 Å, and hollows of different stacking aren't told apart. Wavenumbers are with the slab held still, so by the reduced mass the stretch of a bond to one of its atoms is too low, by up to about half where that atom is much the lighter. The layer is held still too, so the stretch of a heavy atom's bond to one of its light atoms can be several times too low. The layer's copies are spectators, and whatever the equation names is added to them. Every structure has that same count, which stay whole on the slab but are arranged anew, and its energy is taken against the layer alone, as its own search arranged it, which needn't be the lowest way. What is added can squeeze the spectators into the rest of a small cell, which can cost more than on a wide face at this coverage. Only a metal atom that is added, bare or in a complex, may bond to spectators, and not if one of its ligands is their like. Any other bond to one counts as another species, and so as another step. Whether such a layer would form, or last at a process's temperature, isn't tested here. Each reactant and product is at its lowest found, in a cell of its own with the whole layer. But Rh(cod)(Cp)* was sought by landing the free molecule, so a lower form may lie behind a barrier. A path may pass through such a form, and the values still count from the given one.", "the_layer_alone_in_rev-vdW-DF2": {"copies_by_their_bonds": {"N to 3 Rh": 10, "N to 4 Rh": 4}}, "search": "The learned potential PET-MAD began 18 scans and 40 guesses with the bonds half made, tried tops in 64 further arrangements of the spectators, and refined the lowest. DFT tried 2 of its lowest paths, and a lower one may exist. Moves between sites, of the spectators too, are taken to be faster than the step.", "known_errors": ["Against 15 barriers of small molecules on Ru, Rh, Ir and NiAl, derived from measurements (three are those of functionals that match molecular beams, one of them RPBE), the mean absolute error was 0.41 eV (46% of the mean size) in rev-vdW-DF2, 0.50 (55%) in r²SCAN+rVV10, 0.35 (39%) in optB88-vdW and 0.16 (18%) in RPBE. On average rev-vdW-DF2 put the 7 from the gas 0.56 eV (77%) too low, the 5 splittings on the surface 0.29 eV (31%) too low and the 3 recombinations 0.28 eV (22%) too high. In rev-vdW-DF2, 29 differences between them of over 0.2 eV (0.87 on average) were 58% off, and 86% had the right sign. So rev-vdW-DF2 missed our pass mark (0.2 eV and 25%, with differences under 50% off and 85% right in sign). RPBE met it. Trends between faces are barely tested. No measured case had a halogen, a precursor or a large ligand, or was on Mo or a silicide.", "In all 26 whole reactions that were checked against tabulated enthalpies (of metal halides, carbonyls and RuO₄), all four methods put the way from the gaseous precursor to the film too far uphill, by a mean 1.6 to 1.9 eV a molecule (47% to 57% of the mean size). Their spread doesn't show this error, and how it's shared among the steps is unknown.", "That check is of clean faces. Among spectators only two values were checked, water's binding among O on Ru and CO's barrier to burning among O on Rh (with 0.44 of a layer, against the measured 0.5), and the mean absolute error was 0.18 eV (20% of the mean size) in rev-vdW-DF2, 0.33 (37%) in r²SCAN+rVV10, 0.18 (21%) in optB88-vdW and 0.27 (30%) in RPBE. These are too few for a pass.", "A lower arrangement may exist. A fragment that is no step's reactant has seldom had such a start.", "Of 161 random states and tops on covered faces, a search twice as long from another seed found one lower by over 0.1 eV for 29 (18%), by 1.12 eV at most, and only a higher one for 25. It found one for 1 of the 2 that had none.", "In 14 random cases with no spin in the narrower cells, VASP's r²SCAN+rVV10 gave the saddles' heights over their two ends within 0.008 eV of this program's on average (1.0% of their mean size), and 0.04 eV at worst."], "outcome": "The top is a saddle that was converged on DFT's forces, with a negative curvature along its mode. DFT relaxations from its two sides gave the structures before and after it. Those could stop at 0.05 eV/Å, so either may be a shelf and no true minimum.", "top_above_the_reactants_eV": {"covered": {"rev-vdW-DF2": 0.97, "r²SCAN+rVV10": 0.93, "optB88-vdW": 1.02, "RPBE": 1.13, "range": "0.20 eV, 20% of their mean size (0.09 eV without RPBE)"}, "clean": {"rev-vdW-DF2": 0.47, "r²SCAN+rVV10": 0.38, "optB88-vdW": 0.62, "RPBE": 0.48}}, "top_above_the_free_molecule_eV": {"covered": {"rev-vdW-DF2": -0.04, "r²SCAN+rVV10": -0.35, "optB88-vdW": -0.22, "RPBE": 1.63, "range": "1.98 eV, 354% of their mean size (0.31 eV without RPBE)", "signs": "differ, but only by RPBE's"}, "clean": {"rev-vdW-DF2": -2.7, "r²SCAN+rVV10": -3.38, "optB88-vdW": -2.45, "RPBE": 0.66}}, "rise_of_the_top_from_the_clean_face_eV": {"rev-vdW-DF2": 2.65, "r²SCAN+rVV10": 3.03, "optB88-vdW": 2.23, "RPBE": 0.96, "range": "2.07 eV, 93% of their mean size (0.80 eV without RPBE)", "signs": "agree"}, "rates": {"about": "By transition-state theory, at kT/h over the highest in free energy of the top and the two sides, with no tunnelling, diffusion or count of equivalent paths. Where two fragments meet, a constant is per site, and is to be multiplied by both coverages. The adsorbate's atoms vibrate harmonically on a rigid slab, with imaginary modes and those under 50 cm⁻¹ raised to that, which understates the entropy of what is loosely bound. They leave out the layer's own vibrations and the entropy of its arrangements. The products apart have no energy here, so no rise to them is counted.", "°C": [200, 300, 400], "forward": {"rev-vdW-DF2_zero_point_change_to_the_top_eV": -0.15, "rev-vdW-DF2_prefactor_over_the_top_at_300_°C_per_s": "2.3e+12", "log10_rate_constant_per_s": {"rev-vdW-DF2": [3.6, 5.2, 6.3], "r²SCAN+rVV10": [4.0, 5.5, 6.6], "optB88-vdW": [3.1, 4.7, 5.9], "RPBE": [1.9, 3.8, 5.1], "range": [2.1, 1.7, 1.5], "range_without_RPBE": [0.9, 0.8, 0.7]}}, "from_the_gas": {"about": "Of an ideal gas that is trapped at every collision, and then either leaves or takes this step, on 15 sites a nm². It assumes a free way to where the path begins, which may be a ready hole in the layer, so the real chance may be orders of magnitude lower.", "collisions_per_site_and_s_at_10_Pa": [4900.0, 4400.0, 4100.0], "log10_chance_per_collision_if_the_way_in_is_free": {"rev-vdW-DF2": [-4.2, -4.3, -4.4], "r²SCAN+rVV10": [-1.0, -1.7, -2.1], "optB88-vdW": [-2.3, -2.8, -3.1], "RPBE": [-22.0, -19.0, -16.9], "range": [21.0, 17.3, 14.8], "range_without_RPBE": [3.2, 2.6, 2.3]}}}, "in_rev-vdW-DF2": {"apart": {"Rh(cod)(Cp)*": "no bond to the slab"}, "along_the_path": {"before": {"eV_against_the_top_on_the_structures_mesh": -0.87, "parting_C26–H27_Å": 1.09, "bonded": "it lies clear of the slab"}, "top": {"eV_against_the_top_on_the_structures_mesh": 0.0, "parting_C26–H27_Å": 1.52, "bonded": "C to 1 Rh; H to 1 Rh"}, "after": {"eV_against_the_top_on_the_structures_mesh": -0.53, "parting_C26–H27_Å": 2.89, "bonded": "C to 1 Rh; H to 3 Rh"}}, "at_the_top": {"bonds_to_the_slab_Å": {"C26–Rh(s)": [2.07], "H27–Rh(s)": [1.65]}, "own_bonds_Å": {"Rh1–C2": 2.11, "Rh1–C4": 2.13, "C2–C4": 1.43, "C4–C6": 1.52, "C6–C9": 1.54, "Rh1–C12": 2.12, "C9–C12": 1.52, "Rh1–C14": 2.14, "C12–C14": 1.42, "C14–C16": 1.52, "C2–C19": 1.52, "C16–C19": 1.54, "Rh1–C22": 2.3, "Rh1–C24": 2.27, "C22–C24": 1.44, "Rh1–C26": 2.33, "C24–C26": 1.43, "Rh1–C28": 2.21, "C26–C28": 1.45, "Rh1–C30": 2.27, "C22–C30": 1.41, "C28–C30": 1.44}, "bader_charge_e": -0.15, "bader_charges_e": {"Rh1": 0.49, "C2": -0.08, "C4": -0.1, "C6": 0.04, "C9": 0.05, "C12": -0.08, "C14": -0.09, "C16": 0.06, "C19": 0.06, "C22": -0.09, "C24": -0.11, "C26": -0.17, "C28": -0.14, "C30": -0.09}, "work_function_eV": {"the_layer_alone": 3.48, "with_it": 3.37}, "wavenumbers_cm-1": "810i 27 40 44 54 69 100 133 165 171 181 221 243 270 290 333 338 362 381 389 469 480 500 566 576 587 678 689 732 757 772 794 806 808 818 821 828 856 858 866 879 885 951 959 974 981 995 999 1016 1041 1061 1077 1102 1140 1156 1165 1178 1191 1218 1227 1276 1278 1283 1306 1312 1325 1341 1345 1352 1407 1412 1418 1433 1434 1438 1460 1712 2880 2882 2916 2943 2949 2952 2969 2981 2988 2997 3001 3030 3059 3104 3119 3142", "to_the_nearest_spectators_Å": ["H5–H(l) 1.97", "H3–H(l) 2.01", "H10–H(l) 2.12"], "structure_Å": "Rh1 0.00 0.00 3.73; C2 1.63 1.32 3.94; H3 2.54 0.83 3.58; C4 0.74 1.84 2.95; H5 1.02 1.70 1.90; C6 -0.17 3.04 3.19; H7 -0.30 3.58 2.23; H8 0.33 3.75 3.88; C9 -1.55 2.62 3.71; H10 -2.21 2.52 2.85; H11 -1.99 3.42 4.35; C12 -1.52 1.30 4.45; H13 -2.48 0.76 4.45; C14 -0.62 1.01 5.51; H15 -0.94 0.25 6.24; C16 0.39 2.03 6.03; H17 0.50 1.91 7.12; H18 0.00 3.04 5.87; C19 1.76 1.87 5.35; H20 2.36 1.15 5.92; H21 2.32 2.82 5.35; C22 -0.14 -2.22 4.32; H23 -0.27 -2.55 5.35; C24 -1.20 -1.89 3.40; H25 -2.27 -1.96 3.62; C26 -0.64 -1.55 2.12; H27 -1.66 -0.59 1.52; C28 0.79 -1.51 2.33; H29 1.52 -1.31 1.54; C30 1.09 -2.00 3.65; H31 2.08 -2.14 4.08; Rh(s) -1.43 -1.56 0.21; H(l) 0.35 0.34 0.63; H(l) 3.09 0.72 1.65; H(l) -3.85 1.89 1.65"}}, "notes": ["Rh(cod)(Cp)* is bound differently on the clean face (Rh to 5 Rh; C to 1 Rh (×5)), so the two faces' values are of unlike states.", "The two faces' tops are bound in unlike ways, so their difference includes a change of path.", "In RPBE the reactant lies above the free molecule at this structure, so barriers and rates from that state mean little there."], "doubts": ["Some of these results are doubtful; see the notes after them."], "notes_on_the_results": {"doubts": ["Rh(cod)(Cp)* on the clean face has a ring that lies on the slab, and holds its Rh by only one carbon, so it's well on the way to splitting."]}, "run_times": ["a search for a fragment's layers with the learned potential PET-MAD (200 atoms): 6,459 s on 16 vCPUs (Intel Xeon).", "anneals by molecular dynamics, and relaxations with a learned potential, and not DFT (148 atoms): 104 s on one shared H100.", "relaxations with a learned potential, and not DFT (148 atoms): 1 s on one shared H100.", "rev-vdW-DF2 relaxation of a slab in our DFT code, 4 runs (148 atoms): 178 to 219 s each on 16 vCPUs (AMD EPYC).", "rev-vdW-DF2 single point on a slab in our DFT code, with a search for lower electronic states, 4 runs (148 to 179 atoms): 140 to 2,606 s each on 16 vCPUs (AMD EPYC, Intel Xeon).", "a search for a fragment's poses with the learned potential PET-MAD (151 atoms): 1,930 s on 16 vCPUs (Intel Xeon).", "a search for a step's saddles with the learned potential PET-MAD, 2 runs (151 to 179 atoms): 1,271 to 3,634 s each on 16 vCPUs (Intel Xeon).", "a search for a fragment's poses among spectators with the learned potential PET-MAD (179 atoms): 2,354 s on 16 vCPUs (Intel Xeon).", "rev-vdW-DF2 search for a saddle and its ends in our DFT code, with the learned potential PET-MAD choosing the steps (179 atoms): 10,374 s on 16 vCPUs (Intel Xeon).", "r²SCAN+rVV10 single point on a slab in our DFT code, with a search for lower electronic states, 2 runs (148 to 179 atoms): 431 to 606 s each on 16 vCPUs (AMD EPYC, Intel Xeon).", "optB88-vdW single point on a slab in our DFT code, with a search for lower electronic states, 2 runs (148 to 179 atoms): 188 to 209 s each on 16 vCPUs (Intel Xeon).", "RPBE single point on a slab in our DFT code, with a search for lower electronic states, 2 runs (148 to 179 atoms): 98 to 284 s each on 16 vCPUs (AMD EPYC, Intel Xeon).", "rev-vdW-DF2 force constants of an adsorbate by finite differences in our DFT code, 6 runs (179 atoms): 1,866 to 3,974 s each on 16 vCPUs (AMD EPYC, Intel Xeon)."]}